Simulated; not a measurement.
{"formula": "CsPbTbCl6", "space_group": "P312", "property": "refractive index and optical absorption", "method": {"name": "r²SCAN+rVV10 by independent particles, moved to HSE06's gap, without excitons, local fields, phonons or spin–orbit coupling", "program": "Our DFT code (and our DFT code for the ground state's spin–orbit coupling)", "known_error": "We have no test with 4f electrons held in the core, and in our tests on 54 other crystals with direct gaps over 1.2 eV, it missed the refractive index measured below the gap by 3% on average."}, "notes": ["If p, d or f levels of Pb form a band edge, spin–orbit coupling mixes them, which can shrink the spread between polarisations. The 4f electrons of Tb are held in the core, so every transition from or to them is missing, and the real crystal can absorb light below these onsets.", "The onsets share the error of HSE06's gap. In our tests on ten halides of Tl or Pb, HSE06 without spin–orbit coupling missed the measured gap by 0.3 eV on average, either way.", "In our tests on five halides of Tl or Pb, HSE06's gap with the coupling was 0.4 to 1.0 eV narrower than the measured one.", "Coordinates of k are in the reciprocal axes of the conventional cell.", "The remaining notes are on the crystal's structure and ground state.", "Tb is calculated as trivalent, with its 4f electrons held in the core, so their moment and levels are left out. Its PAW file is pslibrary's, regenerated with an added f projector that was set by agreement with VASP.", "The gap in r²SCAN+rVV10 is usually too narrow, but the 4f levels that are left out, above all Pr's and Tb's, can really lie inside a wide gap, and make the real one narrower still.", "With spin–orbit coupling a gap in r²SCAN+rVV10 is usually too narrow, so it needn't be nearer the real one than the gap without."], "values": {"refractive_index_at_long_wavelengths": 1.72, "electronic_permittivity": 2.96, "refractive_index_at_589_nm": 1.76, "refractive_index_at_589_nm_by_polarisation": {"across c": 1.77, "along c": 1.73}, "birefringence_at_long_wavelengths": 0.034, "birefringence_at_589_nm": 0.04, "abbe_number": 29, "onset_of_direct_absorption_at_1_per_μm_eV": 5.63, "onset_above_band_gap_eV": 0.04, "onset_of_direct_absorption_at_10_per_μm_eV": 5.7, "direct_absorption_at_589_nm_per_μm": 0, "efficiency_of_an_ideal_solar_cell_0.5_μm_thick_by_direct_absorption_percent": 0.0}, "structure": {"cell": {"a": 7.333, "c": 7.074}, "sites": [["Cs", "1a", 0, 0, 0], ["Pb", "1d", "1/3", "2/3", 0.5], ["Tb", "1f", "2/3", "1/3", 0.5], ["Cl", "6l", 0.3926, 0.0232, 0.7197]], "relaxed_in": "r²SCAN+rVV10", "starting_structure": "a calculated one from the Alexandria database"}, "ground_state": {"method": "r²SCAN+rVV10", "program": "Our DFT code, and our DFT code for spin–orbit coupling", "energy_above_hull_meV_per_atom": 62, "magnetic_order_without_4f_moments": "none"}, "notes_on_the_results": {"notes": ["Every transition is moved up by 0.62 eV, which makes the least direct gap 5.63 eV, as in HSE06. The band gap in HSE06 is 5.59 eV, and without phonons nothing is absorbed between the two.", "The transition across r²SCAN+rVV10's least direct gap, at a point near k = (0.33, 0.33, 0.25), is allowed: its Kane energy 2|p|²/m is 2.58 eV, as a mean over polarisations (3.9 across c and 0.00 along c).", "Some polarisation reaches 1 per μm at 5.63 eV, and at 5.73 eV all of them do, a spread of 0.10 eV. By axis, it is first reached at 5.63 eV across c and 5.73 eV along c.", "Up to 13 eV, the mean ε₂, smoothed by 0.1 eV, has peaks of 5.8 at 5.9 eV, 5.5 at 7.4 eV, 2.6 at 9.7 eV and 2.7 at 12.4 eV.", "The mean indices, the absorption, its onsets and the efficiency are from n and k averaged over the three principal polarisations, whose permittivities are the eigenvalues of the complex tensor. The electronic permittivity is the mean of those eigenvalues in the static limit, and so needn't be the mean index squared.", "Spin–orbit coupling, which is left out, narrows the least direct gap by an estimated 1.00 eV, and may move the onsets by as much. That estimate is from r²SCAN's gaps with and without the coupling, in our DFT code.", "The remaining notes are on the crystal's structure and ground state.", "The earlier builds can't add it with PAW files that hold 4f electrons in the core. The two runs' gaps are 4.01 eV with the coupling and 4.99 eV without it, and the gap that is given adds that change to the ground state's own."]}, "run_times": {"this_property": ["Our DFT code, HSE06 single point with band energies (9 atoms, 3×3×3 k-mesh, bands at 6 k-points): 2.0 min on 16 vCPUs (Intel Xeon).", "Our DFT code, r²SCAN+rVV10 single point with independent-particle optics (9 atoms, 4×4×4 k-mesh, 99 bands, k·p interpolation between the k-points): 39 s on 4 vCPUs (Intel Xeon).", "Our DFT code, r²SCAN+rVV10 single point with independent-particle optics (9 atoms, 4×4×4 k-mesh, 1 k-point for the optics, 35 empty bands): 26 s on 4 vCPUs (Intel Xeon).", "Together these used 36 vCPU-minutes."]}}